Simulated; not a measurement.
{"formula": "RbNaPaS3", "space_group": "P2_1/m", "property": "electric field gradients and quadrupole couplings", "method": {"name": "r²SCAN+rVV10", "program": "dft", "known_error": "In our tests on 74 crystals, none a known magnet or with a U, 83 quadrupole couplings lay typically 10% from the measured ones, but small ones can be far off, and in four salts with nearly degenerate d orbitals Fe's Mössbauer splittings were mostly 1.6 to 3 times too large."}, "notes": ["The gradients are for atoms at rest. Vzz is the tensor's principal value of largest size. A coupling is the size of eQVzz/h, for the isotope's tabulated quadrupole moment Q (Stone, IAEA, INDC(NDS)-0833, 2021). A site's number counts its element's sites in the structure's order.", "Spin–orbit coupling is left out, which can move the gradients at and beside Pa. In our tests it moved some heavy elements' by next to nothing, and Bi's in Bi₂Se₃ by over half.", "The gradients are those of the magnetic state, whose order, uneven filling of the orbitals or slight distortion can give a site a gradient or an asymmetry that the structure's symmetry forbids. Where it makes a site's atoms differ, the largest is given. An NQR line leaves out the hyperfine field of that order, which would split it.", "The remaining notes are on the crystal's structure and ground state.", "Few compounds of Pa have been made, so a missing competing phase is likelier than usual.", "A partly filled 5f shell has several states in r²SCAN, and a calculation can end in one that is up to 0.1 eV per atom above the lowest, with another gap and another ranking of the magnetic orders.", "r²SCAN puts the filled 5f levels of protactinium too high and the empty ones too low, so the real gap may be much wider than r²SCAN's.", "With spin–orbit coupling a gap in r²SCAN+rVV10 is usually too narrow, so it needn't be nearer the real one than the gap without.", "r²SCAN+rVV10 can choose the wrong magnetic order, or give one to a crystal that really has none."], "caution": "The crystal's structure or ground state is in some doubt; see the notes after the results.", "structure": {"cell": {"a": 7.892, "b": 4.156, "c": 9.823, "beta": 92.99}, "sites": [["Rb", "2e", 0.0746, 0.25, 0.1667], ["Na", "2e", 0.757, 0.25, 0.5021], ["Pa", "2e", 0.4185, 0.25, 0.8121], ["S", "2e", 0.1356, 0.25, 0.6639], ["S", "2e", 0.4403, 0.25, 0.3247], ["S", "2e", 0.6899, 0.25, 0.017]], "relaxed_in": "r²SCAN+rVV10", "starting_structure": "a calculated one from the Alexandria database"}, "values": {"sites": {"Rb": {"Vzz_1e21_V_per_m2": -6.28, "asymmetry": 0.19, "isotope": "87Rb", "quadrupole_coupling_size_MHz": 20.3, "highest_NQR_line_MHz": 10.2}, "Na": {"Vzz_1e21_V_per_m2": 0.52, "asymmetry": 0.57, "Vzz_axis": "at 78° to its shortest bond (to S)", "isotope": "23Na", "quadrupole_coupling_size_MHz": 1.3, "highest_NQR_line_MHz": 0.684}, "Pa": {"Vzz_1e21_V_per_m2": null}, "S1": {"Vzz_1e21_V_per_m2": 1.66, "asymmetry": 0.5, "isotope": "33S", "quadrupole_coupling_size_MHz": 2.78, "highest_NQR_line_MHz": 1.45}, "S2": {"Vzz_1e21_V_per_m2": -1.01, "asymmetry": 0.04, "isotope": "33S", "quadrupole_coupling_size_MHz": 1.7, "highest_NQR_line_MHz": 0.849}, "S3": {"Vzz_1e21_V_per_m2": -0.52, "asymmetry": 0.44, "isotope": "33S", "quadrupole_coupling_size_MHz": 0.88, "highest_NQR_line_MHz": 0.454}}}, "ground_state": {"method": "r²SCAN+rVV10", "program": "dft", "energy_above_hull_meV_per_atom": 59, "magnetic_order": "ferromagnetic", "kind_of_order_is_decided_in_this_method": false}, "notes_on_the_results": {"notes": ["In 10²¹ V/m², Vzz comes out as +15.1 (asymmetry 0.21) at Pa. That isn't given as a value, since the f shell may be partly filled, and this calculation can't be relied on for which of its orbitals are filled.", "The remaining notes are on the crystal's structure and ground state.", "The crystal's relaxation moved far from the starting structure.", "The ground state's moments on protactinium are the spins alone, without the orbital moments that spin–orbit coupling brings. The real moments on protactinium, and their order, may be quite different, or they may vanish.", "The magnetic order is undecided, since the lowest states are too close to rank with confidence.", "The gap depends on the order: in r²SCAN+rVV10 and on the same k-points, another state, with opposed spins and no net moment, has a gap that is 0.07 eV wider.", "The magnetic order is in doubt, since the runs that ranked the orders may have filled the orbitals differently."]}, "run_times": {"this_property": ["r²SCAN+rVV10 single point with electric field gradients (24 atoms, 64 k-points, spin-polarised): 3.5 min on 16 vCPUs (Intel Xeon)."]}}